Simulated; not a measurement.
{"formula": "Pd2Ge", "space_group": "Pnma", "property": "optical response and colour of a metal", "method": {"name": "r²SCAN", "program": "dft", "known_error": "In our tests on 21 metals, its reflectance near 633 nm missed the measured one by 4 percentage points in the median, but by 19 to 28 in copper, TiN and AuAl₂, and in an earlier test by 38 in VN."}, "notes": ["The spectrum is that of independent particles, without local fields or spin–orbit coupling. The free electrons' damping isn't calculated, but taken as 0.1 eV. The transitions between bands are smeared by 0.1 eV, and their lifetimes, which would smooth peaks and dips, are left out.", "A reflectance is a flat surface's at normal incidence, and the colour is that of its mirror reflection in daylight. They and ε are means over polarisations. The film is free-standing and has that mean ε, and the sunlight is AM1.5G. The sphere is far smaller than the wavelength, and a value for a range is a mean over photon energy.", "The lowest plasmon is taken as the first energy at which ε₁ rises through zero with an ε₂ under 2, or under 5 if that zero is sharp. The strongest peak of energy loss can lie far higher. Over 8 eV ε₁ often grazes zero, so the plasmon can be many eV wide, and another zero could have counted. Its energy hasn't been tested against measurement."], "structure": {"cell": {"a": 6.465, "b": 3.739, "c": 7.533}, "sites": [["Pd", "4c", 0.0336, 0.25, 0.1603], ["Pd", "4c", 0.1378, 0.25, 0.5705], ["Ge", "4c", 0.2497, 0.25, 0.8751]], "relaxed_in": "r²SCAN", "starting_structure": "a calculated one from the Alexandria database"}, "values": {"unscreened_plasma_energy_of_free_electrons_eV": 4.53, "least_unscreened_plasma_energy_over_polarisations_eV": 3.85, "polarisation_of_plasmon_and_onset": "along b", "lowest_plasmon_eV": 16.2, "interband_onset_eV": null, "reflectance_percent": {"450 nm": 51, "550 nm": 57, "633 nm": 55, "650 nm": 55}, "permittivity_at_633_nm": {"ε1": 0.47, "ε2": 22}, "interband_ε2": {"0.5 eV": 31, "0.75 eV": 25, "1 eV": 25, "1.25 eV": 26, "1.5 eV": 27, "2 eV": 22, "3 eV": 12, "5 eV": 7.2}, "colour_CIELAB": {"L*": 80, "a*": -3, "b*": 5, "C*": 6}, "sunlight_absorbed_by_an_opaque_piece_percent": 43, "daylight_through_a_10_nm_film_percent": 22, "width_of_hyperbolic_range_eV": 0.0, "absorption_of_a_small_sphere_in_water_um2_per_um3": {"400 to 700 nm": 16, "700 to 1350 nm": 5.2}, "mean_interband_ε2_from_800_to_2500_nm": 26}, "ground_state": {"method": "r²SCAN", "program": "dft", "energy_above_hull_meV_per_atom": 11, "magnetic_order": "none"}, "notes_on_the_results": {"notes": ["The free electrons' plasma energy is 4.53 eV (4.7 along a, 4.9 along b and 3.9 along c). The plasmon is given for light polarised along b, where the crystal conducts best. That polarisation's ε₁ first rises through zero at 0.93 eV, but with an ε₂ of 20 that is too damped to count as a plasmon. The lowest zero that is sharp, or has little loss, is the plasmon at 16.20 eV.", "For light polarised along b, the ε₂ of the transitions between bands is already over 1 at 0.3 eV, the lowest energy that is looked at, so no onset is given. A clear window, in which it stays under 1 just above the plasmon, is looked for only where the plasmon lies under 5 eV.", "At 633 nm, by axis, ε is 4.0 + 20i along a, −3.2 + 24i along b and 0.66 + 22i along c. Depending on the polarisation, it reflects 51% along a, 59% along b and 55% along c, a contrast of 8 points.", "The absorption of a small sphere of it in water has no strong, clear peak between 0.5 and 5 eV, but rises to 64 μm² per μm³ by 5 eV. The sphere's plasmon needs ε₁ near −3.5 and a small ε₂.", "From 1.61 eV to 2.32 eV, ε₁ is negative for one polarisation and positive for another, and that is the widest of several such stretches. But to count as hyperbolic it has to be larger in size than ε₂ in both, and no such range is 0.05 eV wide. Within that stretch it comes nearest at 2.03 eV, where ε is 3.9 + 21i along a, −4.2 + 23i along b and 0.98 + 22i along c.", "The remaining notes are on the crystal's structure and ground state.", "The crystal lies 11 meV per atom above another structure of this formula, one from the Materials Project in space group P-62m."]}, "run_times": {"this_property": ["r²SCAN single point with independent-particle optics (12 atoms, 320 k-points, 160-point k-mesh for the optics, 198 bands, k·p interpolation between the k-points): 2.3 min on 4 vCPUs (AMD EPYC)."]}}